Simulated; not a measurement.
{"title": "The resistivity that dilute C adds to PdAl", "method": "Plane-wave PAW DFT in our DFT code, at 570 eV with a Fermi–Dirac smearing of 0.1 eV. In a small cell of 64 sites, r²SCAN relaxed each defect from one or more shaken starts with no symmetry, and the lowest end was searched for lower electronic and magnetic states in each functional but LAK, which is run without spin, and only where r²SCAN finds no moment. A moment that gains under 0.01 eV is dropped. That form, and up to two within 0.2 eV of it, were then relaxed with their symmetry held in a large cell of 216 sites at the crystal's own lattice, which chose between them. The resistivity is that of a lone defect in the infinite metal, to all orders in the large cell's self-consistent potential (on 3×3×3 k-points), and is averaged over its equivalent sites and orientations. One at.% is one defect for each 100 of the crystal's atoms. PBEsol, RPBE and LAK take the same structure, scaled to their own volume of the crystal. It's the cold, dilute limit, with no phonons, clusters or Kondo effect, and with no spin–orbit coupling unless that is named.", "our tests": "In our r²SCAN tests on about ten symmetric defects in six good metals, a denser mesh or a smearing of 0.04 eV changed the resistivity by at most 2%, and a cell of half the size by at most 4% (or 5% for one very weak scatterer). On 28 impurities' places, about twice as many fresh starts of the same kinds found nothing lower by more than about 0.01 eV, but other kinds of start often did. The functionals' spread is no bound on the error. Every guest between the sites also had a separate search, which began with it in a host atom's place. That found a lower form for about one in twelve, all in compounds, and their records give that form or tell of it. About half of all the guests between the sites also had a wider search in VASP, which led to a form lower than ours for about 4% of them, so some of the rest probably have one too. Where H, B, C, N, O, F, P, S, Cl or Ar stands for a host atom, it was also searched from farther off that site. That found a lower form or pair at about one site in five, as their records say. Other guests had that search only in a few roomy hosts. About 600 of the searched sites also had a wider search in VASP, which led to a still lower form or pair at about 4% of them, so some of the rest probably have one too.", "lab check": "This method passed its lab check on elemental metals. The main method differed from the measured residual resistivities of 67 solutes and vacancies, in 12 elemental metals, by 30% on average, where our limit for passing is 35%. The 6 vacancies were off by a factor of 1.6 on average (5 too high), and the 12 solutes in cobalt by a factor of 1.6 on average (11 too low). The worst was a magnetic solute, too low by a factor of 4.9 in r²SCAN, but within a quarter in three other functionals. The main method differed from 6 less certain values, among them Ru's only two, by a factor of 2.3 on average. We found no measurement for Rh, Ir or a compound.", "host": {"formula": "PdAl", "structure": "B20", "space group": "P2_13 (198)", "a, b and c in r²SCAN, Å": [4.866, 4.866, 4.866]}, "defects": [{"defect": "C between the sites", "the added resistivity in the dilute limit, in µΩ·cm per at.%, as a mean over directions": {"r²SCAN": 36.3, "PBEsol": 37.8, "RPBE": 33.4, "LAK": 33.1}, "the methods' range, as % of their mean": 13, "that resistivity from the small cell, in r²SCAN": {"relaxed": 39.9}, "the relaxed defect, in r²SCAN": {"nearest atoms' distances from it, Å (and those of their sites in the perfect crystal)": ["3 Al at 2.02 (1.86)", "3 Pd at 2.17 (2.15)"], "largest move of a host atom, Å": 0.18, "swelling of the crystal at a fixed number of sites, Å³, from the stress": 7.9, "Bader charge, e": -1.92, "host atoms' median Bader charges, e": {"Al": 1.9, "Pd": -1.91}}, "search": {"starts": 7, "of which ended in this form": 7}}, {"defect": "C bound to a vacancy on the Al site", "the added resistivity in the dilute limit, in µΩ·cm per at.%, as a mean over directions": {"r²SCAN": 34.8, "PBEsol": 34.6, "RPBE": 32.2, "LAK": 33.8}, "the methods' range, as % of their mean": 8, "that resistivity from the small cell, in r²SCAN": {"relaxed": 33.8, "with the host's atoms left on their sites": 38.1}, "the relaxed defect, in r²SCAN": {"nearest atoms' distances from it, Å (and those of their sites in the perfect crystal)": ["1 Al at 2.06 (1.95)", "1 Al at 2.06 (1.96)", "1 Pd at 2.09 (2.19)", "1 Pd at 2.15 (2.21)", "1 Pd at 2.45 (2.47)", "1 Pd at 2.51 (2.53)"], "largest move of a host atom, Å": 0.14, "distance from the site's middle, Å": 1.51, "swelling of the crystal at a fixed number of sites, Å³, from the stress": -1.8, "Bader charge, e": -1.38, "host atoms' median Bader charges, e": {"Al": 1.9, "Pd": -1.9}}, "search": {"starts": 7, "of which ended in this form": 5, "next lowest ends, in r²SCAN": [{"eV higher, in the small cell": 0.84, "nearest atoms": {"Pd": 4, "Al": 2}, "shortest distance, Å": 2.0}, {"eV higher, in the small cell": 0.88, "nearest atoms": {"Pd": 4, "Al": 2}, "shortest distance, Å": 2.0}]}}, {"defect": "C bound to a vacancy on the Pd site", "the added resistivity in the dilute limit, in µΩ·cm per at.%, as a mean over directions": {"r²SCAN": 56.7, "PBEsol": 60.1, "RPBE": 52.2, "LAK": 51.6}, "the methods' range, as % of their mean": 15, "that resistivity from the small cell, in r²SCAN": {"relaxed": 57.3, "with the host's atoms left on their sites": 51.8}, "the relaxed defect, in r²SCAN": {"nearest atoms' distances from it, Å (and those of their sites in the perfect crystal)": ["1 Al at 2.10 (2.15)", "1 Al at 2.14 (2.24)", "1 Pd at 2.17 (1.97)", "1 Al at 2.28 (2.46)", "1 Al at 2.28 (2.54)", "1 Pd at 2.38 (2.42)"], "largest move of a host atom, Å": 0.27, "distance from the site's middle, Å": 1.08, "swelling of the crystal at a fixed number of sites, Å³, from the stress": -2.9, "Bader charge, e": -2.05, "host atoms' median Bader charges, e": {"Al": 1.9, "Pd": -1.9}}, "search": {"starts": 7, "of which ended in this form": 5, "next lowest ends, in r²SCAN": [{"eV higher, in the small cell": 0.31, "nearest atoms": {"Al": 4, "Pd": 2}, "shortest distance, Å": 2.03}, {"eV higher, in the small cell": 0.9, "nearest atoms": {"Al": 4}, "shortest distance, Å": 1.98}]}}], "where it sits": {"about": "Each place's energy over the lowest one's, in eV, with any host atom that it replaces returned to the crystal. Vibrations are left out, and this doesn't say how much dissolves. The energies depend on the host's chemical potentials, and are given at the two outer bounds, where one of its own point defects costs nothing. A compound that forms a second phase first can stop an eV or more short of either. A functional is left out if those defects lack it, or if in it they would form by themselves. A place that is lowest at both bounds is lowest at any composition, and otherwise these don't settle it.", "at the bound that is rich in Pd": {"between the sites": {"r²SCAN": 0.0, "PBEsol": 0.0, "RPBE": 0.0}, "bound to a vacancy on the Al site": {"r²SCAN": 0.19, "PBEsol": 0.31, "RPBE": 0.24}, "bound to a vacancy on the Pd site": {"r²SCAN": 1.96, "PBEsol": 1.93, "RPBE": 1.8}}, "at the bound that is rich in Al": {"between the sites": {"r²SCAN": 0.0, "PBEsol": 0.0, "RPBE": 0.0}, "bound to a vacancy on the Al site": {"r²SCAN": 1.77, "PBEsol": 1.91, "RPBE": 1.69}, "bound to a vacancy on the Pd site": {"r²SCAN": 0.38, "PBEsol": 0.33, "RPBE": 0.35}}, "halfway between those": {"between the sites": {"r²SCAN": 0.0, "PBEsol": 0.0, "RPBE": 0.0}, "bound to a vacancy on the Al site": {"r²SCAN": 0.98, "PBEsol": 1.11, "RPBE": 0.97}, "bound to a vacancy on the Pd site": {"r²SCAN": 1.17, "PBEsol": 1.13, "RPBE": 1.08}}}, "series": ["The resistivity of C between the sites in conductors for wiring", "The resistivity of foreign atoms between the sites of PdAl", "The resistivity of C in place of an atom in conductors for wiring", "The resistivity of foreign atoms on the Al site of PdAl", "The resistivity of foreign atoms on the Pd site of PdAl"], "structures, in r²SCAN": {"crystal": {"primitive vectors, Å": [[4.8657, 0.0, 0.0], [0.0, 4.8657, 0.0], [0.0, 0.0, 4.8657]], "atoms, Å": ["Al 4.1094 4.1094 4.1094", "Al 3.1892 0.7563 1.6765", "Al 1.6765 3.1892 0.7563", "Al 0.7563 1.6765 3.1892", "Pd 0.7193 0.7193 0.7193", "Pd 1.7136 4.1464 3.1522", "Pd 3.1522 1.7136 4.1464", "Pd 4.1464 3.1522 1.7136"], "supercell, in primitive vectors": [[3, 0, 0], [0, 3, 0], [0, 0, 3]]}, "C between the sites": {"place in the crystal, Å": [-0.169, 0.169, 2.602], "nearest atoms, from there": ["C 0 0 0", "Al 0.945 1.647 0.701", "Al -1.647 0.701 -0.945", "Al -0.701 -0.945 1.647", "Pd 0.914 0.536 -1.895", "Pd 1.895 -0.914 0.536", "Pd -0.536 -1.895 -0.914", "Pd -1.592 1.592 1.592", "Pd 0.901 0.553 3.047", "Pd -0.553 3.047 -0.901", "Pd -3.047 -0.901 0.553", "Al 1.891 -1.891 -1.891", "Al 3.415 0.586 -0.919", "Al 0.919 -3.415 0.586", "Al -0.586 -0.919 -3.415", "Pd 3.327 1.538 1.551", "Pd -1.538 1.551 -3.327", "Pd -1.551 -3.327 1.538", "Al 1.859 3.051 -1.86", "Al 1.86 -1.859 3.051", "Al -3.051 -1.86 -1.859", "Al -0.602 3.973 1.522", "Al -3.973 1.522 0.602", "Al -1.522 0.602 3.973", "Pd 1.879 3.991 0.547", "Pd -3.991 0.547 -1.879", "Pd -0.547 -1.879 3.991"]}, "C bound to a vacancy on the Al site": {"place in the crystal, Å": [4.109, 4.109, 4.109], "nearest atoms, from there": ["C 0.42 0.827 -1.186", "Pd 0.063 -0.892 -2.327", "Pd 1.473 1.454 1.476", "Pd -2.408 0.026 -0.93", "Pd -0.935 -2.416 0.048", "Pd 2.41 0.04 -0.963", "Pd -0.935 2.459 0.046", "Pd 0.05 -0.955 2.5", "Al -2.389 -0.917 1.505", "Al -0.901 1.481 2.422", "Al 2.404 -0.929 1.517", "Al 1.49 -2.456 -0.893", "Al 1.529 2.537 -0.878", "Al -1.017 1.606 -2.446", "Pd 1.464 1.478 -3.372", "Pd -3.376 1.464 1.484", "Pd 1.476 -3.387 1.485", "Al -0.923 -3.33 -2.409", "Al -3.333 -2.43 -0.906", "Al -2.436 -0.917 -3.329", "Al -0.918 -3.338 2.436", "Al -3.357 2.428 -0.904", "Al 2.456 -0.94 -3.378", "Pd 3.898 -2.385 0.036", "Pd -2.393 0.03 3.913", "Pd 0.037 3.9 2.467", "Pd 3.906 2.468 0.033"]}, "C bound to a vacancy on the Pd site": {"place in the crystal, Å": [0.719, 0.719, 0.719], "nearest atoms, from there": ["C 0.074 -0.541 0.935", "Al -2.133 0.047 0.902", "Al 0.928 -2.257 -0.014", "Al 2.284 0.015 0.882", "Al -1.423 -1.4 -1.492", "Al 0.014 0.93 -2.392", "Al 0.006 0.917 2.439", "Al 0.941 2.542 -0.006", "Pd -1.38 -2.423 1.027", "Pd -2.407 1 -1.438", "Pd 2.397 1.021 -1.461", "Pd 0.989 -1.428 -2.461", "Pd -1.449 2.509 0.987", "Pd 1.035 -1.59 2.574", "Al 3.375 -1.454 -1.491", "Al -1.48 3.397 -1.484", "Al -1.497 -1.492 3.459", "Pd 3.372 2.384 0.977", "Pd 3.378 -2.407 0.982", "Pd 2.405 0.953 3.39", "Pd 0.973 3.383 2.409", "Pd -2.414 0.988 3.388", "Pd 0.983 3.421 -2.445", "Al -3.876 -2.376 0.039", "Al 0.035 -3.893 -2.398", "Al -2.397 0.045 -3.921", "Al -3.898 2.473 0.036"]}}, "run_times": ["r²SCAN relaxation of the perfect crystal in our DFT code (8 atoms): 21 s on 8 vCPUs (Intel Xeon).", "r²SCAN relaxations from several starts, without symmetry, in our DFT code, 3 runs (64 to 65 atoms): 1,711 to 2,395 s each on 16 vCPUs (AMD EPYC 9755, Intel Xeon).", "r²SCAN search for lower electronic states in our DFT code, 3 runs (64 to 65 atoms): 201 to 1,257 s each on 16 vCPUs (AMD EPYC, Intel Xeon).", "PBEsol stresses of the perfect crystal, for its volume, in our DFT code (8 atoms): 52 s on 8 vCPUs (Intel Xeon).", "PBEsol search for lower electronic states in our DFT code, 3 runs (64 to 65 atoms): 272 to 369 s each on 16 vCPUs (Intel Xeon, Intel Xeon 6975P-C).", "RPBE stresses of the perfect crystal, for its volume, in our DFT code (8 atoms): 52 s on 8 vCPUs (Intel Xeon).", "RPBE search for lower electronic states in our DFT code, 3 runs (64 to 65 atoms): 205 to 386 s each on 16 vCPUs (AMD EPYC 9755, Intel Xeon).", "r²SCAN relaxation in our DFT code (217 atoms): 282 s on 16 vCPUs (AMD EPYC 9R45).", "r²SCAN residual resistivity in our DFT code, 7 runs (64 to 217 atoms): 286 to 1,111 s each on 16 vCPUs (AMD EPYC 9755, Intel Xeon, Intel Xeon 6975P-C).", "PBEsol residual resistivity in our DFT code, 2 runs (216 to 217 atoms): 484 to 1,075 s each on 16 vCPUs (AMD EPYC 9755, Intel Xeon 6975P-C).", "RPBE residual resistivity in our DFT code (217 atoms): 863 s on 16 vCPUs (Intel Xeon).", "LAK stresses of the perfect crystal, for its volume, in our DFT code (8 atoms): 51 s on 8 vCPUs (AMD EPYC).", "LAK residual resistivity in our DFT code (217 atoms): 634 s on 16 vCPUs (Intel Xeon).", "r²SCAN single point on the perfect supercell in our DFT code, 2 runs (64 to 216 atoms): 18 to 68 s each on 16 vCPUs (AMD EPYC).", "PBEsol single point on the perfect supercell in our DFT code (216 atoms): 41 s on 16 vCPUs (AMD EPYC).", "RPBE single point on the perfect supercell in our DFT code (216 atoms): 61 s on 16 vCPUs (AMD EPYC).", "r²SCAN stresses of the perfect crystal, for its volume, in our DFT code (8 atoms): 43 s on 8 vCPUs (AMD EPYC).", "r²SCAN relaxation in our DFT code, in which at least one calculation stopped for want of memory, 2 runs: 276 to 495 s each on 16 vCPUs (AMD EPYC, AMD EPYC 9755).", "r²SCAN relaxation in our DFT code, 2 runs (216 atoms): 31 to 33 s each on one H100.", "r²SCAN residual resistivity in our DFT code, in which at least one calculation stopped for want of memory: 1,263 s on 16 vCPUs (AMD EPYC 9755).", "r²SCAN residual resistivity in our DFT code (216 atoms): 41 s on one H100.", "PBEsol residual resistivity in our DFT code, in which at least one calculation stopped for want of memory: 785 s on 16 vCPUs (AMD EPYC 9755).", "PBEsol residual resistivity in our DFT code (216 atoms): 31 s on one H100.", "RPBE residual resistivity in our DFT code, in which at least one calculation stopped for want of memory, 2 runs: 547 to 923 s each on 16 vCPUs (AMD EPYC 9755, Intel Xeon 6975P-C).", "RPBE residual resistivity in our DFT code, 2 runs (216 atoms): 27 s each on one H100.", "LAK residual resistivity in our DFT code, in which at least one calculation stopped for want of memory, 2 runs: 274 to 840 s each on 16 vCPUs (AMD EPYC, AMD EPYC 9755).", "LAK residual resistivity in our DFT code, 2 runs (216 atoms): 41 to 43 s each on one H100."]}